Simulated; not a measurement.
{"step": "PH3* → PH2* + H*", "face": "Rh(100)", "about": "Part of a network of reactions for the thermal atomic layer deposition of Rh on itself. The slab was cut from the crystal at rev-vdW-DF2's lattice (a = 3.811 Å), and is 7.6 Å thick, with its lowest 60% of atoms held. In rev-vdW-DF2 its surface energy is 14% above that of the lowest face that was tried, (111). In rev-vdW-DF2's tests of this slab with Cl, CO and an adatom, a finer k-mesh than the energies' moved an energy of adsorption by up to 0.01 eV (0.6%), a wider cell (where the site was the same) by 0.007 eV (0.4%), and more held layers by 0.02 eV (1.1%), where the percentages are of those energies' mean size.", "method": "Plane-wave PAW DFT in our DFT code. rev-vdW-DF2 made the structures and vibrations, from starts that learned potentials proposed, and r²SCAN+rVV10, optB88-vdW and RPBE are single points on those structures. optB88-vdW is close kin to rev-vdW-DF2, so their agreement shows little, and RPBE has no dispersion, so it binds large fragments too weakly. A star marks what is adsorbed. Each fragment is alone in its cell on a clean face, where a film that grows is crowded and rough. Energies are electronic, with no zero-point energy unless they say so. The slab is Rh80, with its lowest 48 atoms held, in a cell of 1.16 nm² by 25 Å, with a dipole correction. Its k-mesh is 2×2 shifted for structures and 3×3 for energies, which are extrapolated from a Gaussian smearing of 0.2 eV. Each energy had a search for lower electronic states. rev-vdW-DF2's also tested for a magnet, and the other methods have spin only where it found one. Wavenumbers are with the slab held still, so by the reduced mass the stretch of a bond to one of its atoms is too low, by up to about half where that atom is much the lighter. Reactants and products are each at their lowest found, and apart, from runs that aren't among those timed here. Free molecules and solids were relaxed in rev-vdW-DF2 too, in cells and meshes of their own, and each method has one cutoff for them and the slab. Atoms count as bonded within 1.22 times the sum of their covalent radii plus 0.1 Å, and hollows of different stacking aren't told apart.", "search": "The learned potential PET-MAD began 18 scans and 40 guesses with the bonds half made, and refined the lowest, which it also tried at 24 other places. Another learned potential climbed from 32 copies of the lowest tops. DFT tried 4 of the lowest paths, and a lower one may exist. Moves between sites and conformers are taken to be faster than the step. One calculator jumped between all these structures, which is the likely cause of any warning on its trajectory's energy.", "known_errors": ["Against 15 barriers of small molecules on Ru, Rh, Ir and NiAl, derived from measurements (three are those of functionals that match molecular beams, one of them RPBE), the mean absolute error was 0.41 eV (46% of the mean size) in rev-vdW-DF2, 0.50 (55%) in r²SCAN+rVV10, 0.35 (39%) in optB88-vdW and 0.16 (18%) in RPBE. On average rev-vdW-DF2 put the 7 from the gas 0.56 eV (77%) too low, the 5 splittings on the surface 0.29 eV (31%) too low and the 3 recombinations 0.28 eV (22%) too high. In rev-vdW-DF2, 29 differences between them of over 0.2 eV (0.87 on average) were 58% off, and 86% had the right sign. So rev-vdW-DF2 missed our pass mark (0.2 eV and 25%, with differences under 50% off and 85% right in sign). RPBE met it. Trends between faces are barely tested. No measured case had a halogen, a precursor or a large ligand, or was on Mo or a silicide.", "A random 162 steps were searched again on PET-MAD alone, about three times as hard and from another seed. In rev-vdW-DF2 its top was over 0.1 eV lower (about 14% of a typical barrier) in 24, and that much higher in 11. Only 10 of the lower ones were converged saddles that lead to the products, and those were at most 0.5 eV lower.", "As a test of the program alone, VASP made r²SCAN+rVV10 single points on the same structures for 1099 steps of smaller fragments without spin. Its barriers differed from our DFT code's by a mean 0.004 eV (0.6% of their mean size), and by at most 0.03."], "outcome": "The top is a saddle that was converged on DFT's forces, with a negative curvature along its mode. DFT relaxations from its two sides gave the structures before and after it. Those could stop at 0.05 eV/Å, so either may be a shelf and no true minimum. The saddle's mode hardly changes the reacting P–H distance, so it's mainly another motion, such as a turn, a slide or an approach to the slab.", "top_above_the_reactants_eV": {"rev-vdW-DF2": 0.03, "r²SCAN+rVV10": 0.01, "optB88-vdW": 0.04, "RPBE": 0.06, "range": "0.05 eV, of values near zero (0.03 eV without RPBE)"}, "top_above_the_free_molecule_eV": {"rev-vdW-DF2": -1.73, "r²SCAN+rVV10": -2.0, "optB88-vdW": -1.7, "RPBE": -1.13, "range": "0.87 eV, 53% of their mean size (0.30 eV without RPBE)", "signs": "agree"}, "reaction_energy_eV": {"rev-vdW-DF2": -0.91, "r²SCAN+rVV10": -1.06, "optB88-vdW": -0.82, "RPBE": -0.75, "range": "0.31 eV, 35% of their mean size (0.24 eV without RPBE)", "signs": "agree"}, "rates": {"about": "By transition-state theory, at kT/h over the highest in free energy of the top and the two sides, with no tunnelling, diffusion or count of equivalent paths. Where two fragments meet, a constant is per site, and is to be multiplied by both coverages. The adsorbate's atoms vibrate harmonically on a rigid slab, with imaginary modes and those under 50 cm⁻¹ raised to that, which understates the entropy of what is loosely bound.", "°C": [200, 300, 400], "forward": {"rev-vdW-DF2_zero_point_change_to_the_top_eV": -0.02, "rev-vdW-DF2_prefactor_over_the_top_at_300_°C_per_s": "1.3e+12", "log10_rate_constant_per_s": {"rev-vdW-DF2": [12.0, 12.0, 12.1], "r²SCAN+rVV10": [12.2, 12.2, 12.2], "optB88-vdW": [11.8, 11.9, 11.9], "RPBE": [11.6, 11.7, 11.8], "range": [0.6, 0.5, 0.4], "range_without_RPBE": [0.4, 0.3, 0.3]}}, "backward": {"rev-vdW-DF2_zero_point_change_to_the_top_eV": 0.06, "rev-vdW-DF2_prefactor_over_the_top_at_300_°C_per_s": "1.1e+13", "log10_rate_constant_per_s": {"rev-vdW-DF2": [2.4, 4.3, 5.6], "r²SCAN+rVV10": [1.0, 3.1, 4.6], "optB88-vdW": [3.1, 4.9, 6.1], "RPBE": [3.8, 5.4, 6.5], "range": [2.8, 2.3, 1.9], "range_without_RPBE": [2.1, 1.8, 1.5]}}, "from_the_gas": {"about": "Of an ideal gas that is trapped at every collision, and then either leaves or takes this step, on 15 sites a nm².", "collisions_per_site_and_s_at_10_Pa": [14000.0, 13000.0, 12000.0], "log10_chance_per_collision": {"rev-vdW-DF2": [0.0, 0.0, 0.0], "r²SCAN+rVV10": [0.0, 0.0, 0.0], "optB88-vdW": [0.0, 0.0, 0.0], "RPBE": [0.0, 0.0, 0.0], "range": [0.0, 0.0, 0.0], "range_without_RPBE": [0.0, 0.0, 0.0]}}}, "in_rev-vdW-DF2": {"apart": {"PH3*": "P to 1 Rh", "H*": "H to 2 Rh", "PH2*": "P to 2 Rh"}, "along_the_path": {"before": {"eV_against_the_top_on_the_structures_mesh": -0.02, "parting_P1–H4_Å": 1.42, "bonded": "P to 1 Rh"}, "top": {"eV_against_the_top_on_the_structures_mesh": 0.0, "parting_P1–H4_Å": 1.43, "bonded": "P to 1 Rh"}, "after": {"eV_against_the_top_on_the_structures_mesh": -0.95, "parting_P1–H4_Å": 2.89, "bonded": "P to 2 Rh; H to 2 Rh"}}, "at_the_top": {"bonds_to_the_slab_Å": {"P1–Rh(s)": [2.23]}, "own_bonds_Å": {"P1–H2": 1.42, "P1–H3": 1.42, "P1–H4": 1.43}, "bader_charge_e": 0.23, "bader_charges_e": {"P1": 1.57, "H2": -0.45, "H3": -0.44, "H4": -0.45}, "work_function_eV": {"clean": 5.37, "with_it": 4.82}, "d_band_centre_of_the_bonded_atoms_when_clean_eV": -1.69, "largest_move_of_a_slab_atom_Å": 0.09, "wavenumbers_cm-1": "38i 45 91 294 413 485 950 1048 1053 2265 2316 2325", "structure_Å": "P1 0.00 0.00 2.21; H2 -1.15 -0.29 3.00; H3 1.00 -0.52 3.08; H4 0.13 1.38 2.57; Rh(s) 0.02 -0.69 0.09"}}, "notes": ["No barrier was sought between the gas and its adsorbed state."], "run_times": ["a search for a fragment's poses with the learned potential PET-MAD (84 atoms): 272 s on 16 vCPUs (AMD EPYC).", "a search for a step's saddles with the learned potential PET-MAD (84 atoms): 1,352 s on 16 vCPUs (AMD EPYC).", "rev-vdW-DF2 search for a saddle and its ends in our DFT code, with the learned potential PET-MAD choosing the steps, 2 runs (84 atoms): 481 to 1,391 s each on 16 vCPUs (AMD EPYC, Intel Xeon).", "rev-vdW-DF2 relaxation of a slab in our DFT code (80 atoms): 67 s on 16 vCPUs (Intel Xeon).", "rev-vdW-DF2 single point on a slab in our DFT code, with a search for lower electronic states, 3 runs (80 to 84 atoms): 36 to 1,405 s each on 16 vCPUs (AMD EPYC, Intel Xeon).", "r²SCAN+rVV10 single point on a slab in our DFT code, with a search for lower electronic states, 2 runs (80 to 84 atoms): 157 to 195 s each on 16 vCPUs (AMD EPYC).", "optB88-vdW single point on a slab in our DFT code, with a search for lower electronic states, 2 runs (80 to 84 atoms): 117 to 129 s each on 16 vCPUs (Intel Xeon).", "RPBE single point on a slab in our DFT code, with a search for lower electronic states, 2 runs (80 to 84 atoms): 137 to 153 s each on 16 vCPUs (Intel Xeon).", "searches for saddles and their ends with a learned potential, and not DFT (84 atoms): 19 s on one shared H100.", "rev-vdW-DF2 force constants of an adsorbate by finite differences in our DFT code (84 atoms): 2,026 s on 16 vCPUs (Intel Xeon)."]}